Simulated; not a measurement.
{"formula": "Y4Au3Zn", "space_group": "Pmm2", "property": "optical response and colour of a metal", "method": {"name": "r²SCAN", "program": "dft", "known_error": "In our tests on 21 metals, its reflectance near 633 nm missed the measured one by 4 percentage points in the median, but by 19 to 28 in copper, TiN and AuAl₂, and in an earlier test by 38 in VN."}, "notes": ["The spectrum is that of independent particles, without local fields or spin–orbit coupling. The free electrons' damping isn't calculated, but taken as 0.1 eV. The transitions between bands are smeared by 0.1 eV, and their lifetimes, which would smooth peaks and dips, are left out.", "A reflectance is a flat surface's at normal incidence, and the colour is that of its mirror reflection in daylight. They and ε are means over polarisations. The film is free-standing and has that mean ε, and the sunlight is AM1.5G. The sphere is far smaller than the wavelength, and a value for a range is a mean over photon energy.", "r²SCAN puts the filled d bands of Au too high, so any transitions from them begin too low, in a true metal by some tenths of an eV.", "The lowest plasmon is taken as the first energy at which ε₁ rises through zero with an ε₂ under 2, or under 5 if that zero is sharp. The strongest peak of energy loss can lie far higher. Over 8 eV ε₁ often grazes zero, so the plasmon can be many eV wide, and another zero could have counted. Its energy hasn't been tested against measurement."], "values": {"unscreened_plasma_energy_of_free_electrons_eV": 2.95, "least_unscreened_plasma_energy_over_polarisations_eV": 2.37, "polarisation_of_plasmon_and_onset": "along a", "lowest_plasmon_eV": 12.74, "interband_onset_eV": null, "reflectance_percent": {"450 nm": 47, "550 nm": 60, "633 nm": 63, "650 nm": 64}, "permittivity_at_633_nm": {"ε1": -9.1, "ε2": 13}, "interband_ε2": {"0.5 eV": 80, "0.75 eV": 46, "1 eV": 41, "1.25 eV": 33, "1.5 eV": 22, "2 eV": 13, "3 eV": 4.9, "5 eV": 6.8}, "plasmonic_quality_−ε1/ε2_at_633_nm": 0.68, "colour_CIELAB": {"L*": 82, "a*": -3, "b*": 13, "C*": 13}, "sunlight_absorbed_by_an_opaque_piece_percent": 38, "daylight_through_a_10_nm_film_percent": 38, "width_of_hyperbolic_range_eV": 0.0, "absorption_of_a_small_sphere_in_water_um2_per_um3": {"400 to 700 nm": 32, "700 to 1350 nm": 5.2}, "mean_interband_ε2_from_800_to_2500_nm": 42}, "structure": {"cell": {"a": 3.734, "b": 4.602, "c": 11.041}, "sites": [["Y", "1a", 0, 0, 0], ["Y", "1b", 0, 0.5, 0.2811], ["Y", "1c", 0.5, 0, 0.5], ["Y", "1d", 0.5, 0.5, 0.7775], ["Au", "1a", 0, 0, 0.7269], ["Au", "1b", 0, 0.5, 0.5522], ["Au", "1c", 0.5, 0, 0.2176], ["Zn", "1d", 0.5, 0.5, 0.0605]], "relaxed_in": "r²SCAN", "starting_structure": "a calculated one from the Alexandria database"}, "ground_state": {"method": "r²SCAN", "program": "dft", "energy_above_hull_meV_per_atom": 15, "magnetic_order": "none"}, "notes_on_the_results": {"notes": ["The free electrons' plasma energy is 2.95 eV (3.6 along a, 2.7 along b and 2.4 along c). The plasmon is given for light polarised along a, where the crystal conducts best. That polarisation's ε₁ first rises through zero at 3.57 eV, but with an ε₂ of 4.1 that is too damped to count as a plasmon. With such a loss a zero counts only if its width is under a fifth of its energy, and this one's width is 1.47 eV. The lowest zero that is sharp, or has little loss, is the plasmon at 12.74 eV.", "Up to 8 eV, the mean ε₂ of the transitions between bands has a local peak of 6.9 at 5.1 eV. For light polarised along a, the ε₂ of the transitions between bands is already over 1 at 0.3 eV, the lowest energy that is looked at, so no onset is given. A clear window, in which it stays under 1 just above the plasmon, is looked for only where the plasmon lies under 5 eV.", "At 633 nm, by axis, ε is −10 + 13i along a, −5.1 + 10i along b and −12 + 17i along c. Depending on the polarisation, it reflects 66% along a, 55% along b and 68% along c, a contrast of 13 points.", "Between 0.5 and 5 eV, a small sphere of it in water absorbs with its most prominent peak at 2.80 eV, where its cross-section for each volume is 52 μm² per μm³ and ε is −2.9 + 3.7i for the polarisation that absorbs most. The sphere's plasmon needs ε₁ near −3.5 and a small ε₂.", "From 5.11 eV to 6.63 eV, ε₁ is negative for one polarisation and positive for another, and that is the widest of several such stretches. But to count as hyperbolic it has to be larger in size than ε₂ in both, and no such range is 0.05 eV wide. Within that stretch it comes nearest at 6.15 eV, where ε is 0.18 + 4.7i along a, −0.98 + 7.6i along b and 0.86 + 6.9i along c."]}, "run_times": {"this_property": ["r²SCAN single point with independent-particle optics (8 atoms, 324 k-points, 162-point k-mesh for the optics, 132 bands, k·p interpolation between the k-points): 99 s on 4 vCPUs (AMD EPYC)."]}}